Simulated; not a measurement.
{"formula": "Mg2Mo3O8", "space_group": "P6_3mc", "property": "point defect", "of": {"defect": "interstitial Mo"}, "method": {"name": "r²SCAN supercell at one k-point, searched from several starting structures in PBEsol, corrected for its size, and set against HSE06's band edges", "program": "VASP 6.6.1, with our DFT code for the band edges and the permittivity, and pydefect 0.10.1 for the correction", "known_error": "This sort of defect wasn't checked systematically, but donors' levels deeper than 0.1 eV were 0.4 eV from measured ones on average, and anion vacancies' 0.6 eV; formation energies were 0.5 eV off for Schottky and Frenkel pairs, nearly all in halides, and a like calculation of neutral oxygen vacancies was 0.8 eV off."}, "notes": ["Charges from +5 to −2 were calculated, in a supercell of 78 atoms whose images lie 9.9 Å apart. There, at one mean-value k-point, away from Γ, VASP relaxed 21 defect structures with PBEsol, and then, with r²SCAN, the best at each charge that the defect held. A relaxation stops, often at its first step in the second functional, once it is predicted to gain under 4 meV more in the first or 8 meV in the second, and that gain is counted. One that runs out of steps may have up to 50 meV left. The size correction (after Kumagai and Oba) uses a static permittivity of 6.8 to 13.8 by axis.", "Each charge's spin was chosen in PBEsol, at a k-point that splits degenerate levels, so a higher one may be the true one. Only its likeliest places were calculated, so a lower one may have been missed. Only the nearest neighbours are listed, so longer bonds may be left out. In such a compound of Mo, HSE06's gap may be too wide as well as too narrow, and the levels' depths err with it. The edges' error also passes into the formation energies of charged states, and of those with a shallow or localised carrier.", "The remaining notes are on the crystal's structure and ground state.", "The gap in r²SCAN is typically 20 to 30% too narrow, by our tests."], "caution": "Some of these results are doubtful; see the notes after them.", "structure": {"cell": {"a": 5.754, "c": 9.923}, "sites": [["Mg", "2b", "1/3", "2/3", 0], ["Mg", "2b", "1/3", "2/3", 0.4355], ["Mo", "6c", 0.1455, 0.8545, 0.6968], ["O", "2a", 0, 0, 0.0543], ["O", "2b", "1/3", "2/3", 0.8024], ["O", "6c", 0.1674, 0.8326, 0.3138], ["O", "6c", 0.4875, 0.5125, 0.5806]], "relaxed_in": "r²SCAN", "starting_structure": "a measured one from the Crystallography Open Database"}, "values": {"host_band_gap_eV": 2.98, "stable_charges": null, "transition_levels": [{"charges": "+2/+1", "above_valence_band_eV": 1.28, "below_conduction_band_eV": 1.7}, {"charges": "+1/0", "above_valence_band_eV": null, "below_conduction_band_eV": null}], "formation_energy_with_fermi_level_at_valence_band_top_eV": {"+2": -0.44, "+1": 0.84, "0": null}, "formation_energy_with_fermi_level_in_mid_gap_eV": 2.34, "growth_for_these_energies": {"favours_the_defect": "most", "chemical_potentials_from_elements_at_0_K_eV": {"Mo": 0.0}, "in_equilibrium_with": ["elemental Mo"]}, "opposite_growth": {"chemical_potentials_from_elements_at_0_K_eV": {"Mo": -1.72}, "in_equilibrium_with": ["solid MgMoO₄ from the Materials Project"], "adds_to_formation_energy_eV": 1.72}, "unpaired_electrons": {"+2": 0, "+1": 1}, "capture_of_a_carrier": {"charge_before": 2, "captures": "electron", "zero_phonon_line_eV": 1.7, "relaxation_energy_eV": 0.45, "mean_phonon_energy_meV": 56, "huang_rhys_factor": 8.1, "classical_barrier_to_nonradiative_capture_eV": 0.86, "emission_peak_if_radiative_eV": 1.25, "emission_width_at_300_K_eV": 0.42}}, "ground_state": {"method": "r²SCAN", "program": "our DFT code", "energy_above_hull_meV_per_atom": 0, "magnetic_order": "none"}, "notes_on_the_results": {"notes": ["Aligned by the mean electrostatic potential, HSE06's valence-band top lies 0.58 eV below r²SCAN's, and its conduction-band bottom 0.41 eV above r²SCAN's, whose gap is 1.99 eV with the supercell's settings. Unless it is said below, a deep level stays put while those edges move, so its depth changes by that edge's shift.", "The level (+1/0) isn't given: a further electron may well be held like the one before it, but this method can't show how deeply. Whatever that state's energy, the charges +1 and −1 cross 2.70 eV above the valence-band top and 0.28 eV below the conduction-band bottom, so the donor level is at least that deep.", "At a charge of +4, it has 6 O at 1.92 to 2.17 Å. At a charge of +5, with one unpaired electron and 74% of the atoms' spin on one Mo, it has 6 O at 1.92 to 2.22 Å. At a charge of +2, it has 6 O at 1.99 to 2.22 Å, and one Mg atom has moved 1.5 Å away from it. At a charge of +1, with one unpaired electron and 60% of the atoms' spin on one Mo, it has 6 O at 2.00 to 2.22 Å, and one Mg atom has moved 1.6 Å away from it. At a charge of −1, with one unpaired electron and 61% of the atoms' spin on two Mo, it has 6 O at 2.08 to 2.23 Å and 1 Mg at 2.43 Å.", "At a charge of +2 the defect can capture an electron from the conduction-band bottom, which frees 1.70 eV. The atoms then move, by 1.1 amu^½ Å in mass-weighted distance, and give 0.45 eV to phonons, so the emission peaks at 1.25 eV. Of that relaxation, 0.21 eV is the correction for the cell's size, mostly for the ions' polarisation beyond it. The motion and its forces are only those within the cell. By the forces that set off that motion, the phonons' mean energy is 56 meV, and so the Huang–Rhys factor is 8.1. That makes the band 0.37 eV wide at half its height in the cold, and 0.42 eV at 300 K. The two states' parabolas cross 0.86 eV up, which is the classical barrier to capture without light. Any error in HSE06's gap passes into these energies. Stiff modes rule the phonons' mean energy, so the Huang–Rhys factor is a lower bound. The electron is taken from its band's edge, though by this method it first traps itself in this crystal, by 0.42 eV, which would lower the zero-phonon line by as much. In our tests in GaN, this method's emission peaks were 0.15 to 0.9 eV too low.", "Where Mo has a partly filled d or f shell, its levels are less sure, since r²SCAN misplaces such a shell. At a charge of +5 the correction for the cell's size is 4.4 eV. It takes the charge as a point, and hasn't been tested here at so high a charge, so what rests on that state is less sure than usual.", "These further numbers aren't settled. By r²SCAN's own states, at +5, +4, +3, +2, +1, 0, −1 and −2, (+1/0) lies 0.05 eV inside the conduction band.", "At a charge of +5, but for the move of the valence-band top to HSE06's, holes are bound hardly more deeply than in the perfect crystal, if at all, and may lie on the host. So that charge isn't counted. At a charge of +4, but for the move of the valence-band top to HSE06's, holes are bound hardly more deeply than in the perfect crystal, if at all, and may lie on the host. So that charge isn't counted. Whether a charge more positive than +2 is stable isn't known, since that turns on an energy that this method can't give. Whether a charge more negative than 0 is stable isn't known, since that turns on an energy that this method can't give.", "These numbers aren't settled, and are only for information. The charges that came out stable are +5, +4, +2, +1 and −1. With the Fermi level at the valence-band top, the formation energy came out at −1.26 eV at a charge of +5, −1.04 eV at +4, −0.47 eV at +3, 3.61 eV or less at 0, 6.24 eV at −1 and 9.88 eV at −2. A bound isn't a run's energy, but that of the next charge with a weakly bound carrier added. Counted from the valence-band top, the runs put the level (+5/+4) at 0.22 eV, the level (+4/+2) at 0.30 eV and the level (+1/−1) at 2.70 eV.", "O₂ is taken as no richer than at 1000 K and 1 bar, and all else is at 0 K. With the Fermi level less than 0.22 eV above the valence-band top its energy is below zero, so it would form until it had pushed the Fermi level back."]}, "run_times": {"this_property": ["Our DFT code, r²SCAN single point (26 atoms, 48 k-points): 14 s on 4 vCPUs (Intel Xeon).", "Our DFT code, HSE06 single point with band energies (26 atoms, 48 k-points, bands at 1 k-point): 59 s on 16 vCPUs (AMD EPYC).", "Our DFT code, r²SCAN single point with band energies (26 atoms, 75 k-points, bands at 4 k-points): 21 s on 4 vCPUs (Intel Xeon).", "Our DFT code, r²SCAN DFPT Γ-point phonons, permittivity and Born charges with their ground state (26 atoms, 75 k-points, further k-points of its own for the field's response): 3.0 min on 16 vCPUs (Intel Xeon).", "pydefect, finite-size charge corrections, 28 runs: 2 to 4 s each on 4 vCPUs, summing to 76 s.", "Its runs, timed or not, include those on the perfect crystal, and any on an element, but not those behind its hull of competing phases."]}}